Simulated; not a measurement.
{"formula": "Lu5Si3", "space_group": "P6_3/mcm", "property": "relaxed structure and ground state", "method": {"name": "r²SCAN+rVV10", "program": "dft", "in_general": "The crystal is relaxed with density functional theory in a plane-wave PAW code, using r²SCAN+rVV10, with spin. That is r²SCAN, a meta-GGA functional, with the nonlocal rVV10 term for dispersion forces. DFT starts from a learned potential's guess (PET-MAD or PET-OMat) where that lies near the starting structure, and from the starting structure too where the guess goes far. A few collinear magnetic orders are tried wherever a moment survives, and the relaxation keeps the starting symmetry unless such an order lowers it. All this is at 0 K, for perfectly ordered crystals, without zero-point energy, spin–orbit coupling or a Hubbard U."}, "values": {"volume_Å3_per_atom": 22.0, "density_g_per_cm3": 9.05, "formation_energy_eV_per_atom": -0.783, "cohesive_energy_eV_per_atom": 5.46, "band_gap_eV": 0.0, "magnetic_order": "none"}, "structure": {"cell": {"a": 8.164, "c": 6.097}, "sites": [["Lu", "4d", "1/3", "2/3", 0], ["Lu", "6g", 0.2417, 0, 0.25], ["Si", "6g", 0.6055, 0, 0.25]], "relaxed_in": "r²SCAN+rVV10", "starting_structure": "a measured one from the Crystallography Open Database", "before_relaxation": {"space_group": "P6_3/mcm", "cell": {"a": 8.2, "c": 6.142}, "sites": [["Lu", "4d", "1/3", "2/3", 0], ["Lu", "6g", 0.2412, 0, 0.25], ["Si", "6g", 0.6045, 0, 0.25]]}}, "measured": ["Measured at an unlisted temperature: a = 8.200 Å and c = 6.142 Å (Zeitschrift für Naturforschung B 59, 969, 2004; COD 7222809). The relaxed volume is 1.6% smaller. In the measured cell, the relaxed fractional coordinates put every atom within 0.01 Å of its measured place."], "notes_on_the_results": {"notes": ["Relaxed Lu₅Si₃: space group P6_3/mcm, 16 atoms in the primitive cell, 22.00 Å³ per atom, 9.05 g/cm³", "Neighbours: Lu1 has 6 Si at 2.94 Å and 8 Lu (2 at 3.05 and 6 at 3.51 Å). Lu2 has 5 Si (2 at 2.81, 1 at 2.97 and 2 at 3.29 Å) and 10 Lu (2 at 3.42, 4 at 3.51 and 4 at 3.63 Å). Si has 9 Lu at 2.81 to 3.29 Å. The shortest Si–Si distance is 3.50 Å.", "Formation energy: −0.783 eV per atom, from hcp Lu (space group P6_3/mmc, ferromagnetic in r²SCAN+rVV10, unlike the real metal; the moments lower it by about 25 meV per atom) and Si (space group Fd-3m).", "Cohesive energy: 5.46 eV per atom, from free atoms. The elements' own are Lu 4.59, Si 4.82. The calculated values leave out spin–orbit coupling, which lowers the cohesive energy of this crystal by 0.10 eV per atom, to 5.36. That estimate has only the changes in the elements' own cohesive energies.", "Magnetism: no moments. No lower state came from starting with parallel or opposed spins.", "Band gap (r²SCAN+rVV10): none, so it is a metal. The density of states at the Fermi level, averaged over about 0.1 eV, is 0.45 per eV per atom."]}, "run_times": {"this_calculation": ["The learned potential PET-MAD, first guess at the structure, which DFT may not use (16 atoms): 11 s on 4 vCPUs (AMD EPYC).", "r²SCAN+rVV10 single point, 2 runs (16 atoms): 23 s (150 k-points, light settings) and 34 s (36 k-points, spin-polarised) on 4 vCPUs (Intel Xeon).", "r²SCAN+rVV10 single point, 9 runs: from 10 s (16 atoms, 150 k-points, spin-polarised, light settings) to 71 s (32 atoms, 75 k-points, spin-polarised, light settings) on 16 vCPUs, summing to 3.8 min.", "r²SCAN+rVV10 relaxation (16 atoms, 150 k-points, 5 steps): 13 s on 16 vCPUs (Intel Xeon).", "r²SCAN+rVV10 single point with band energies (16 atoms, 175 k-points, bands at 78 k-points): 23 s on 16 vCPUs (Intel Xeon).", "Together these used 75 vCPU-minutes."]}}